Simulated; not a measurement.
{"material": "amorphous Si₉₃Al₇ oxynitride with 37% N", "family": "silicate glasses and oxynitrides", "design": {"base": "Si", "second": "Al", "second_percent": 7, "third": null, "third_percent": 0, "fourth": null, "fourth_percent": 0, "nitrogen": 37}, "nominal_atomic_percent": {"Al": 2.63, "N": 23.08, "O": 39.3, "Si": 34.99}, "method": "One cell of this glass, which learned potentials quenched from the melt and DFT then relaxed. One cell's values scatter about the glass's. Springs kept the hot anions from pairing. So fast a quench leaves more disorder than a real glass has, and the composition may really crystallise or unmix. VASP then calculated the cells in r²SCAN+rVV10 at one k-point, without spin. A cell counts as relaxed if no force is over 0.15 eV/Å. A learned potential proposes how the ions follow a strain or a field, and directions in which it slides are pinned. That can leave one cell's modulus a fifth too high. The moduli are Voigt's averages, an upper bound. Neighbours are counted within 1.32 times the cation's usual distance to its three nearest anions, and their means are over the cations. The mean bond length averages each kind of bond's median. The formation energy is from the elements' crystals and molecules, whose runs had their own cutoff and k-meshes, with no correction. The electrons' responses are plain r²SCAN's. The spectrum is of independent electrons on a finer mesh, with the empty bands raised by HSE06's shift. Tauc's line is fitted where α is 30,000 to 200,000 per cm, and no gap is given where it ends well below the cells' lowest transitions. The index is at 633 nm, from ε∞ in a finite field, with that spectrum's dispersion.", "check_against_measurements": {"summary": "Against measurements on dense films and bulk glasses of oxides and oxynitrides, this method's mean error, and its root-mean-square error in a change, were: density 1% low and 5% (45 cases); Young's modulus 18% low and 21% (29 cases); index 1% high and 3% (34 cases); dielectric constant κ 3% low and 37% (76 cases); Tauc gap 13% low and 23% (31 cases, and 1 with no value). Over amorphous materials of all sorts, they were 1% high and 2% for 50 bond lengths, and 1% high and 13% for 53 coordination numbers. No formation energy or thermal conductivity was compared.", "properties": {"density": {"bar": "met", "least_change_taken_as_resolved": "12%"}, "Young's modulus": {"bar": "missed, with an error in a change of 21% (23% among films), against a bar of 11% and 64% for predicting no change", "least_change_taken_as_resolved": "26%"}, "refractive index": {"bar": "missed, with an error in a change of 4.1% among films, against a bar of 3.5% and 19% for predicting no change", "least_change_taken_as_resolved": "7%"}, "dielectric constant κ": {"bar": "missed, with an error in a change of 37% (45% among films), against a bar of 15% and 90% for predicting no change", "least_change_taken_as_resolved": "57%"}, "Tauc gap": {"bar": "missed, with an error in a change of 23%, against a bar of 9% and 39% for predicting no change", "least_change_taken_as_resolved": "26%"}, "mean bond length": {"bar": "missed, with an error in a change of 2.7% among films, against a bar of 2% and 22% for predicting no change", "least_change_taken_as_resolved": "4%"}, "mean coordination number": {"bar": "missed, with an error in a change of 13% (15% among films), against a bar of 10% and 69% for predicting no change", "least_change_taken_as_resolved": "17%"}}}, "atoms_in_the_cell": {"Al": 2, "N": 24, "O": 39, "Si": 36}, "density_g_per_cm3": 2.34, "youngs_modulus_gpa": 106.841, "mean_coordination": 3.974, "mean_bond_length_angstrom": 1.692, "formation_energy_ev_per_atom": -2.112, "static_dielectric_constant": 4.665, "refractive_index": 1.614, "tauc_gap_ev": 5.144, "bulk_modulus_gpa": 63.552, "shear_modulus_gpa": 43.794, "electronic_dielectric_constant": 2.558, "hse06_gap_between_levels_at_gamma_ev": 3.316, "failures": [], "structure_from_the_learned_potential": {"cubic_cell_side_angstrom": 11.3, "positions_angstrom": {"Al": [[10.889, 4.182, 7.646], [6.05, 5.371, 8.142]], "N": [[1.177, 6.272, 5.802], [10.312, 5.932, 7.521], [5.16, 5.21, 3.787], [7.108, 11.173, 5.493], [10.12, 6.19, 1.746], [5.746, 8.243, 3.841], [1.112, 11.031, 2.978], [8.119, 7.893, 7.266], [1.169, 8.884, 10.121], [9.841, 7.74, 9.321], [9.616, 3.265, 8.608], [5.613, 4.212, 0.478], [3.575, 3.902, 2.36], [9.842, 10.107, 5.989], [6.589, 0.255, 8.52], [7.93, 8.836, 4.716], [5.738, 9.436, 6.632], [0.326, 8.488, 7.242], [7.136, 2.884, 9.937], [8.628, 4.361, 11.185], [7.827, 5.469, 8.739], [1.077, 11.238, 6.057], [10.232, 8.638, 0.545], [2.46, 4.546, 4.793]], "O": [[7.503, 6.204, 4.516], [1.407, 4.378, 7.76], [2.006, 1.861, 1.443], [4.78, 0.725, 6.587], [9.36, 0.862, 4.175], [8.049, 9.528, 10.22], [10.059, 7.468, 5.402], [0.477, 1.933, 4.166], [2.984, 0.951, 4.522], [0.998, 6.666, 0.35], [4.697, 2.062, 10.068], [1.009, 9.064, 4.687], [3.222, 7.193, 4.109], [10.927, 10.343, 9.014], [6.853, 0.479, 10.901], [1.362, 8.79, 1.724], [0.055, 1.543, 8.021], [7.253, 3.622, 4.261], [8.174, 7.817, 2.363], [2.555, 1.921, 6.918], [9.601, 3.305, 3.178], [5.563, 7.094, 8.103], [1.123, 6.264, 2.991], [9.091, 0.655, 9.392], [4.641, 6.553, 1.819], [11.221, 3.798, 5.925], [4.859, 4.566, 9.124], [10.471, 8.836, 3.106], [9.011, 1.245, 6.811], [7.455, 2.647, 1.699], [8.167, 7.014, 0.004], [4.477, 2.868, 5.062], [0.952, 4.235, 1.354], [6.122, 4.922, 6.419], [10.693, 1.365, 1.855], [1.976, 0.066, 8.823], [0.875, 11.295, 0.077], [7.771, 5.116, 2.141], [3.042, 3.776, 11.077]], "Si": [[8.857, 0.208, 5.576], [6.473, 8.142, 7.408], [8.059, 3.638, 2.854], [11.193, 8.709, 8.871], [3.828, 3.987, 4.068], [1.963, 6.165, 4.358], [0.854, 0.72, 1.538], [7.798, 11.057, 9.766], [6.462, 9.55, 5.031], [4.649, 6.993, 3.423], [1.399, 0.612, 4.454], [1.42, 0.872, 7.482], [6.173, 1.482, 9.765], [2.362, 3.42, 1.214], [9.023, 8.278, 10.688], [1.346, 4.547, 6.147], [0.261, 9.74, 6.031], [8.982, 6.628, 8.246], [8.393, 4.022, 9.478], [8.707, 5.708, 0.878], [6.106, 11.185, 6.934], [7.384, 7.61, 3.742], [9.771, 7.889, 2.02], [0.668, 8.264, 0.318], [11.169, 6.959, 6.512], [3.717, 1.631, 5.806], [0.71, 9.388, 3.105], [4.888, 4.908, 1.867], [6.543, 4.941, 4.897], [7.185, 3.467, 0.285], [9.734, 1.625, 8.232], [10.35, 1.883, 3.376], [0.998, 10.61, 9.908], [0.473, 5.76, 1.598], [9.045, 8.599, 5.917], [4.54, 3.695, 10.42]]}}, "structure_relaxed_by_dft": {"cubic_cell_side_angstrom": 11.285, "positions_angstrom": {"Al": [[10.869, 4.179, 7.646], [6.021, 5.368, 8.134]], "N": [[1.132, 6.244, 5.767], [10.268, 5.917, 7.482], [5.143, 5.206, 3.786], [7.126, 11.176, 5.512], [10.102, 6.173, 1.752], [5.729, 8.24, 3.838], [1.114, 11.009, 2.962], [8.08, 7.887, 7.243], [1.169, 8.866, 10.097], [9.829, 7.718, 9.293], [9.613, 3.267, 8.626], [5.597, 4.19, 0.485], [3.558, 3.9, 2.359], [9.828, 10.107, 5.98], [6.595, 0.254, 8.527], [7.923, 8.856, 4.684], [5.734, 9.446, 6.616], [0.324, 8.471, 7.218], [7.128, 2.874, 9.941], [8.61, 4.363, 11.175], [7.8, 5.456, 8.722], [1.072, 11.229, 6.041], [10.235, 8.611, 0.537], [2.465, 4.539, 4.808]], "O": [[7.475, 6.219, 4.534], [1.398, 4.394, 7.755], [2.017, 1.84, 1.431], [4.791, 0.74, 6.59], [9.38, 0.9, 4.192], [8.053, 9.511, 10.205], [10.026, 7.472, 5.381], [0.529, 1.95, 4.127], [3.01, 0.91, 4.511], [0.993, 6.632, 0.337], [4.685, 2.041, 10.07], [1.021, 9.047, 4.678], [3.208, 7.178, 4.11], [10.908, 10.322, 8.983], [6.844, 0.469, 10.908], [1.376, 8.76, 1.717], [0.074, 1.552, 8.035], [7.248, 3.628, 4.27], [8.164, 7.794, 2.355], [2.554, 1.926, 6.889], [9.607, 3.332, 3.172], [5.544, 7.085, 8.107], [1.138, 6.235, 2.968], [9.096, 0.662, 9.415], [4.637, 6.55, 1.814], [11.207, 3.748, 5.933], [4.849, 4.534, 9.11], [10.464, 8.825, 3.095], [9.012, 1.257, 6.834], [7.451, 2.642, 1.713], [8.156, 7.011, 0.0], [4.481, 2.856, 5.038], [0.933, 4.2, 1.35], [6.081, 4.913, 6.414], [10.678, 1.374, 1.849], [1.976, 0.052, 8.797], [0.851, 11.282, 0.061], [7.738, 5.116, 2.144], [3.029, 3.775, 11.066]], "Si": [[8.86, 0.234, 5.584], [6.431, 8.14, 7.394], [8.056, 3.644, 2.862], [11.178, 8.684, 8.845], [3.818, 3.979, 4.063], [1.952, 6.149, 4.347], [0.85, 0.714, 1.528], [7.799, 11.043, 9.773], [6.464, 9.569, 5.017], [4.633, 6.997, 3.417], [1.414, 0.606, 4.436], [1.423, 0.877, 7.465], [6.168, 1.472, 9.764], [2.354, 3.404, 1.217], [9.028, 8.262, 10.666], [1.336, 4.53, 6.136], [0.256, 9.726, 6.015], [8.944, 6.617, 8.218], [8.374, 4.018, 9.473], [8.686, 5.707, 0.883], [6.113, 11.178, 6.938], [7.366, 7.619, 3.736], [9.759, 7.876, 2.017], [0.682, 8.236, 0.309], [11.13, 6.951, 6.484], [3.728, 1.62, 5.788], [0.721, 9.366, 3.095], [4.876, 4.905, 1.864], [6.522, 4.945, 4.896], [7.178, 3.464, 0.3], [9.738, 1.63, 8.252], [10.361, 1.911, 3.372], [0.993, 10.588, 9.885], [0.461, 5.729, 1.589], [9.012, 8.606, 5.902], [4.526, 3.677, 10.413]]}}, "run_times": ["melt and quench on the learned potential PET-MAD-S 1.6 (with VASP's single points, to correct its pressure), 6 runs (96 to 101 atoms): 6,114 to 8,277 s each on 4 vCPUs (AMD EPYC).", "r²SCAN+rVV10 relaxation in VASP, 6 runs (96 to 101 atoms): 213 to 512 s each on 16 vCPUs (AMD EPYC).", "r²SCAN response to a field in VASP, 4 runs (101 atoms): 1,028 to 1,506 s each on 16 vCPUs (AMD EPYC).", "r²SCAN response to a field in VASP (again, by damped steps, as the Born charges had missed their sum rule), 2 runs (101 atoms): 1,107 to 2,225 s each on 16 vCPUs (AMD EPYC).", "r²SCAN+rVV10 force constants in VASP, 4 runs (101 atoms): 440 to 708 s each on 16 vCPUs (AMD EPYC).", "r²SCAN+rVV10 elastic constants in VASP, 6 runs (96 to 101 atoms): 576 to 1,299 s each on 16 vCPUs (AMD EPYC, Intel Xeon).", "HSE06 levels in VASP, 4 runs (101 atoms): 117 to 405 s each on 16 vCPUs (AMD EPYC).", "r²SCAN optical spectrum in VASP, 4 runs (101 atoms): 381 to 745 s each on 16 vCPUs (AMD EPYC)."]}